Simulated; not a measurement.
{"formula": "Hf2Pd9Ag", "space_group": "P4/mmm", "property": "electric field gradients and quadrupole couplings", "method": {"name": "r²SCAN", "program": "our DFT code", "known_error": "In our tests on 74 crystals, 83 quadrupole couplings of various elements lay typically 10% from the measured ones, and within 25% four times in five, though small ones can be far off."}, "notes": ["The gradients are for atoms at rest. Vzz is the tensor's principal value of largest size. A coupling is the size of eQVzz/h, for the isotope's tabulated quadrupole moment Q (Stone, IAEA, INDC(NDS)-0833, 2021). A site's number counts its element's sites in the structure's order.", "Spin–orbit coupling is left out, which can move the gradients at and beside Hf. In our tests it moved some heavy elements' by next to nothing, and Bi's in Bi₂Se₃ by over half."], "caution": "Some of these results are doubtful; see the notes after them.", "values": {"sites": {"Hf": {"Vzz_1e21_V_per_m2": -0.62, "asymmetry": 0.0, "Vzz_axis": "along c", "isotope": "177Hf", "quadrupole_coupling_size_MHz": 50.2, "highest_NQR_line_MHz": 10.7}, "Pd1": {"Vzz_1e21_V_per_m2": null}, "Pd2": {"Vzz_1e21_V_per_m2": -9.12, "asymmetry": 0.3, "isotope": "105Pd", "quadrupole_coupling_size_MHz": 146, "highest_NQR_line_MHz": 42.9}, "Pd3": {"Vzz_1e21_V_per_m2": -9.24, "asymmetry": 0.0, "isotope": "105Pd", "quadrupole_coupling_size_MHz": 147, "highest_NQR_line_MHz": 44.2}, "Pd4": {"Vzz_1e21_V_per_m2": -5.78, "asymmetry": 0.43, "isotope": "105Pd", "quadrupole_coupling_size_MHz": 92.2, "highest_NQR_line_MHz": 26.7}, "Ag": {"Vzz_1e21_V_per_m2": 1.92, "asymmetry": 0.0}}}, "structure": {"cell": {"a": 3.978, "c": 11.93}, "sites": [["Hf", "2g", 0, 0, 0.3287], ["Pd", "1c", 0.5, 0.5, 0], ["Pd", "2e", 0, 0.5, 0.5], ["Pd", "2h", 0.5, 0.5, 0.3362], ["Pd", "4i", 0, 0.5, 0.1711], ["Ag", "1a", 0, 0, 0]], "relaxed_in": "r²SCAN", "starting_structure": "a calculated one from the Alexandria database"}, "ground_state": {"method": "r²SCAN", "program": "our DFT code", "energy_above_hull_meV_per_atom": 4, "magnetic_order": "none"}, "notes_on_the_results": {"notes": ["In 10²¹ V/m², Vzz comes out as −0.17 (asymmetry 0.00) at Pd1. That isn't given as a value, since it changes much with the k-points.", "At Hf, a coarser mesh of k-points changes the gradient by 7%.", "The gradient at Pd2, Pd3 and Pd4 is what is left of large parts that cancel. In our repeats of gradients over 0.3 × 10²¹ V/m² that passed our other checks, our DFT code's and VASP's sizes differed by over a quarter at 3 of 36 sites of Pd and 12 of 55 of Pt.", "At Pd2, Pd3, Pd4 and Ag, a coarser mesh of k-points may change the gradient by up to a quarter, or by 0.04 × 10²¹ V/m² where it is small."]}, "run_times": {"this_property": ["Our DFT code, r²SCAN single point with electric field gradients (12 atoms, 1,014 k-points): 15 s on 16 vCPUs (AMD EPYC).", "Our DFT code, r²SCAN single point with electric field gradients (12 atoms, 486 k-points): 24 s on 4 vCPUs (AMD EPYC).", "Together these used 5.6 vCPU-minutes."]}}